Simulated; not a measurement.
{"formula": "Li8Mn2Pd2O11", "space_group": "P1", "property": "Bader charges", "method": {"name": "r²SCAN+U (U = 1.7 eV on Mn), with Bader's analysis of the density", "program": "our DFT code", "known_error": "In our tests on over 100 crystals, our DFT code's and VASP's mean charges of an element differed by 0.01 e in the median, and by about 0.3 e at most, in perchlorates, where our DFT code's match a calculation with all the electrons."}, "notes": ["Sites are numbered by element in the order of the structure's list, and are given only where an element's atoms differ by 0.05 e or more.", "A Bader charge is not an oxidation state: in a salt it's usually smaller, and in an alloy it also counts how the atoms share the space.", "Our own script averages the atoms' charges, and gives any maximum of the density on a bond between two like atoms of a non-metal or metalloid to those atoms.", "The remaining notes are on the crystal's structure and ground state.", "In our tests on oxides, the gap in r²SCAN with a U missed measured ones by 0.5 eV on average, and was about as often too wide as too narrow.", "r²SCAN+U can choose the wrong magnetic order, or give one to a crystal that really has none."], "caution": "The crystal's structure or ground state is in some doubt; see the notes after the results.", "values": {"mean_charges_e": {"Li": 0.9, "Mn": 1.91, "Pd": 1.12, "O": -1.21}, "charges_of_unlike_sites_e": {"Mn1": 1.99, "Mn2": 1.83, "Pd1": 0.82, "Pd2": 1.43, "O1": -1.26, "O2": -1.17, "O3": -1.22, "O4": -1.2, "O5": -1.2, "O6": -1.21, "O7": -1.18, "O8": -1.22, "O9": -1.31, "O10": -1.12, "O11": -1.17}, "mean_basin_volumes_Å3": {"Li": 2.9, "Mn": 7.4, "Pd": 13.6, "O": 12.8}}, "structure": {"cell": {"a": 5.016, "b": 5.025, "c": 8.669, "alpha": 73.3, "beta": 83.72, "gamma": 80.74}, "sites": [["Li", "1a", 0, 0, 0], ["Li", "1a", 0.0043, 0.6663, 0.3467], ["Li", "1a", 0.0472, 0.3061, 0.6789], ["Li", "1a", 0.2575, 0.0739, 0.4259], ["Li", "1a", 0.4722, 0.5111, 0.4887], ["Li", "1a", 0.4962, 0.1219, 0.8588], ["Li", "1a", 0.5047, 0.8279, 0.1761], ["Li", "1a", 0.7704, 0.5928, 0.9361], ["Mn", "1a", 0.2627, 0.4092, 0.0913], ["Mn", "1a", 0.7522, 0.9382, 0.5941], ["Pd", "1a", 0.2858, 0.7308, 0.7551], ["Pd", "1a", 0.7582, 0.2438, 0.2598], ["O", "1a", 0.0968, 0.7071, 0.5647], ["O", "1a", 0.1306, 0.0652, 0.2097], ["O", "1a", 0.1578, 0.371, 0.8945], ["O", "1a", 0.384, 0.7504, 0.9709], ["O", "1a", 0.3848, 0.4501, 0.2853], ["O", "1a", 0.4003, 0.1039, 0.6317], ["O", "1a", 0.6156, 0.2098, 0.0603], ["O", "1a", 0.6431, 0.8771, 0.3982], ["O", "1a", 0.8466, 0.9745, 0.7851], ["O", "1a", 0.8669, 0.2755, 0.4692], ["O", "1a", 0.9117, 0.5958, 0.1367]], "relaxed_in": "r²SCAN+U (U = 1.7 eV on Mn)", "starting_structure": "a calculated one from the Open Quantum Materials Database"}, "ground_state": {"method": "r²SCAN+U", "program": "our DFT code", "energy_above_hull_meV_per_atom": 64, "magnetic_order": "ferromagnetic", "kind_of_order_is_decided_in_this_method": false}, "notes_on_the_results": {"notes": ["The remaining notes are on the crystal's structure and ground state.", "The magnetic order is undecided, since the lowest states are too close to rank with confidence.", "The gap depends on the order: in r²SCAN+U and on the same k-points, another state, with opposed spins and no net moment, has a gap that is 0.12 eV wider."]}, "run_times": {"this_property": ["Our DFT code, r²SCAN+U single point with Bader charges (23 atoms, 256 k-points, spin-polarised): 3.8 min on 16 vCPUs (Intel Xeon)."]}}